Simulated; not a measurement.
{"formula": "CdPoI6", "space_group": "C2/m", "property": "electric field gradients and quadrupole couplings", "method": {"name": "r²SCAN+rVV10", "program": "dft", "known_error": "In our tests on 74 crystals, 83 quadrupole couplings of various elements lay typically 10% from the measured ones, and within 25% four times in five, though small ones can be far off."}, "notes": ["The gradients are for atoms at rest. Vzz is the tensor's principal value of largest size. A coupling is the size of eQVzz/h, for the isotope's tabulated quadrupole moment Q (Stone, IAEA, INDC(NDS)-0833, 2021). A site's number counts its element's sites in the structure's order.", "Spin–orbit coupling is left out, which can move the gradients at and beside Po and I. In our tests it moved some heavy elements' by next to nothing, and Bi's in Bi₂Se₃ by over half.", "We haven't compared a gradient at Po with measurement, so the known error doesn't cover it.", "The remaining notes are on the crystal's structure and ground state.", "Nearly all the compounds of Po from which the hull is built are copies of like elements' compounds, so a missing competing phase is likelier than usual.", "Without spin–orbit coupling, the gap in r²SCAN+rVV10 of a compound of Pb, Bi or Po can be far wider than the real one, as it is in PbTe and Bi₂Te₃.", "With spin–orbit coupling a gap in r²SCAN+rVV10 is usually too narrow, so it needn't be nearer the real one than the gap without."], "values": {"sites": {"Cd": {"Vzz_1e21_V_per_m2": -0.178, "asymmetry": 0.77}, "Po": {"Vzz_1e21_V_per_m2": 3.47, "asymmetry": 0.01}, "I1": {"Vzz_1e21_V_per_m2": 51.4, "asymmetry": 0.78, "Vzz_axis": "towards a neighbouring Po", "isotope": "127I", "quadrupole_coupling_size_MHz": 855, "highest_NQR_line_MHz": 235}, "I2": {"Vzz_1e21_V_per_m2": 51.3, "asymmetry": 0.79, "Vzz_axis": "towards a neighbouring Po", "isotope": "127I", "quadrupole_coupling_size_MHz": 853, "highest_NQR_line_MHz": 234}}}, "structure": {"cell": {"a": 7.257, "b": 12.571, "c": 7.29, "beta": 90.43}, "sites": [["Cd", "2a", 0, 0, 0], ["Po", "2c", 0, 0, 0.5], ["I", "4i", 0.3304, 0, 0.7525], ["I", "8j", 0.1648, 0.1651, 0.2509]], "relaxed_in": "r²SCAN+rVV10", "starting_structure": "a guess, made by putting other elements into another crystal's structure, with its cell estimated from like compounds, by learned potentials and a fit to DFT's volumes"}, "ground_state": {"method": "r²SCAN+rVV10", "program": "dft", "energy_above_hull_meV_per_atom": 34, "magnetic_order": "none"}, "notes_on_the_results": {"notes": ["By Löwdin's projections, I1's p orbital along the axis of Vzz holds 1.52 electrons, and the two across it 1.90 each on average; I2's p orbital along the axis of Vzz holds 1.52 electrons, and the two across it 1.90 each on average. These counts move charge from anions to cations, so they compare only between sites with like neighbours, and to about 0.03 electron. In our tests such counts followed large changes of a gradient, but not always those of about 10%.", "The remaining notes are on the crystal's structure and ground state.", "The crystal's structure is within 0.1 Å of space group P-31m."]}, "run_times": {"this_property": ["r²SCAN+rVV10 single point with electric field gradients (8 atoms, 5×5×5 k-mesh): 34 s on 4 vCPUs (Intel Xeon).", "r²SCAN+rVV10 single point (8 atoms, 5×5×5 k-mesh): 48 s on 4 vCPUs (Intel Xeon).", "Together these used 5.5 vCPU-minutes."]}}